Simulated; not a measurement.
{"formula": "GdAmV2O8", "space_group": "I-4m2", "property": "relaxed structure and formation energy", "method": {"name": "r²SCAN", "program": "dft", "known_error": "On compounds of Pa to Cm in our tests, with or without rVV10, it missed over 50 measured formation enthalpies by 0.07 to 0.08 eV per atom and 147 volumes by 2.2% on average."}, "notes": ["DFT took every step of the relaxation. No distortion of lower symmetry was looked for, except any that an order of spins or orbitals brings, so the crystal may be unstable against one.", "The values with spin–orbit coupling rest on a further run, with no atom moved and the spins started along c. All the others leave it out. With Pa to Cm we haven't tested the coupling's effect on the formation energy against measurement, and it can differ much between functionals and between programs.", "The hull is built from a list of measured and predicted phases of these elements, in the same method. Most of those were relaxed by a learned potential and then loosely by DFT, which in a few left the potential's cell as it was.", "In our tests the cohesive energies of 22 transition metals missed by 0.4 eV per atom on average, and a compound carries its elements' errors in proportion.", "In our tests the cohesive energies of Th to Cm missed by up to 1 eV per atom.", "The density takes Am's mass number as 243.", "A label such as V1 counts that element's sites, in the structure's order.", "Our list of phases has no other structure of this formula, so none was compared.", "Nearly all the compounds of Am from which the hull is built are copies of like elements' compounds, so a missing competing phase is likelier than usual.", "A partly filled 5f shell has several states in r²SCAN, and a calculation can end in one that is up to 0.1 eV per atom above the lowest, with another gap and another ranking of the magnetic orders. In our tests against measurement, r²SCAN bound trivalent americium too weakly, by about 0.8 eV for each Am atom, and tetravalent by 0.4. So it can make americium divalent where it really isn't.", "The moments on americium are the spins alone, without the orbital moment. In trivalent americium, the usual kind, the orbital moment cancels the spin, so americium may really have no moment.", "Americium has no stable isotope, so this crystal is radioactive.", "Its gap is called direct or indirect in the zone of the magnetic cell, which is twice as large as the crystal's primitive cell and folds its bands. r²SCAN puts the filled 5f levels of americium too high and the empty ones too low, so the real gap may be much wider than r²SCAN's, as it was by 1.5 to 2 eV in our tests of three dioxides.", "Its two gaps alone don't show whether spin–orbit coupling has inverted the bands.", "With spin–orbit coupling a gap in r²SCAN is usually too narrow, unless the bands are inverted, so it needn't be nearer the real one than the gap without.", "r²SCAN can choose the wrong magnetic order, or give one to a crystal that really has none."], "values": {"formation_energy_eV_per_atom": -3.129, "energy_above_hull_meV_per_atom": 1, "cohesive_energy_eV_per_atom": 6.33, "band_gap_eV": 0.66, "gap_is_direct": false, "least_direct_gap_eV": 0.72, "density_g_per_cm3": 6.23, "volume_Å3_per_atom": 14.0, "magnetic_order": "antiferromagnetic", "kind_of_order_is_decided_in_this_method": true, "net_moment_μB_per_formula_unit": 0.0, "formation_energy_with_spin_orbit_eV_per_atom": -3.143, "band_gap_with_spin_orbit_eV": 0.41, "dimensions_of_bonding": 3, "is_polar": false, "nearest_neighbours_Å": {"V–O": 1.71, "Gd–O": 2.36, "Am–O": 2.37}, "neighbours": {"Gd": "8 O (4 at 2.36 and 4 at 2.46 Å) [distorted GdO₈ triangular dodecahedron]", "Am": "8 O (4 at 2.37 and 4 at 2.50 Å)", "V1": "4 O at 1.71 Å [VO₄ tetrahedron, angles 100 to 115°]", "V2": "4 O at 1.71 Å [VO₄ tetrahedron, angles 102 to 113°]", "O1": "1 V at 1.71 Å, 1 Am at 2.37 Å and 1 Gd at 2.46 Å", "O2": "1 V at 1.71 Å, 1 Gd at 2.36 Å and 1 Am at 2.50 Å"}, "shortest_distances_of_other_pairs_Å": {"Gd–V": 3.19, "Am–V": 3.19, "Gd–Am": 3.96, "V–V": 3.96}, "lowest_mixture_of_other_formulas": [{"formula": "GdAm3V4O16", "space_group": "C222", "share_of_atoms": 0.667, "formation_energy_eV_per_atom": -3.07, "structure_is_by_analogy": true}, {"formula": "GdVO4", "space_group": "I4_1/amd", "share_of_atoms": 0.333, "formation_energy_eV_per_atom": -3.251, "structure_is_from": "the Materials Project"}], "energy_above_that_mixture_meV_per_atom": 1}, "structure": {"cell": {"a": 7.257, "c": 6.378}, "sites": [["Gd", "2a", 0, 0, 0], ["Am", "2c", 0, 0.5, 0.25], ["V", "2b", 0, 0, 0.5], ["V", "2d", 0, 0.5, 0.75], ["O", "8i", 0.1804, 0, 0.6729], ["O", "8i", 0.3169, 0, 0.0812]], "relaxed_in": "r²SCAN", "before_relaxation": {"source": "a guess, made by putting other elements into another crystal's structure, with its cell estimated from like compounds, by learned potentials and a fit to DFT's volumes", "space_group": "I-4m2", "cell": {"a": 7.322, "c": 6.432}, "sites": [["Gd", "2a", 0, 0, 0], ["Am", "2c", 0, 0.5, 0.25], ["V", "2b", 0, 0, 0.5], ["V", "2d", 0, 0.5, 0.75], ["O", "8i", 0.1818, 0, 0.6742], ["O", "8i", 0.3169, 0, 0.077]]}}, "notes_on_the_results": {"notes": ["Through its 8 O, Gd shares edges with 4 Am and 2 V, and corners with 4 V. Through its 8 O, Am shares edges with 4 Gd and 2 V, and corners with 4 V. Through its 4 O, V1 shares edges with 2 Gd, and corners with 4 Am. Through its 4 O, V2 shares edges with 2 Am, and corners with 4 Gd.", "The formation energy is relative to ferromagnetic hcp Gd, distorted double hcp Am (antiferromagnetic in r²SCAN, unlike the real metal), bcc V and O₂ molecules.", "The relaxed crystal is itself among the listed phases, one built by analogy with a form of GdYV₂O₈."]}, "run_times": {"relaxation_and_ground_state": ["r²SCAN single point, 16 runs (12 atoms, spin-polarised): from 29 s (5×5×5 k-mesh, light settings) to 2.0 min (6×6×6 k-mesh) on 4 vCPUs, summing to 15 min.", "r²SCAN single point, 9 runs (spin-polarised): from 20 s (12 atoms, 8×8×8 k-mesh) to 3.5 min (48 atoms, 4×4×4 k-mesh, light settings) on 16 vCPUs, summing to 16 min.", "r²SCAN relaxation, 3 runs (spin-polarised): from 79 s (12 atoms, 6×6×6 k-mesh, 6 steps) to 8.9 min (24 atoms, 63 k-points, 8 steps) on 16 vCPUs (Intel Xeon), summing to 12 min.", "r²SCAN single point with band energies, 3 runs (24 atoms, spin-polarised): from 80 s (32 k-points, bands at 12 k-points) to 4.1 min (108 k-points, bands at 149 k-points) on 16 vCPUs (Intel Xeon), summing to 9.1 min.", "r²SCAN+SOC single point with band energies, 2 runs (24 atoms, 32 k-points): 8.3 min (bands at 12 k-points) and 72 min (with a search for the band edges over many further k-points) on 16 vCPUs (Intel Xeon).", "Together these used 33 vCPU-hours."]}}